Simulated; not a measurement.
{"series": "Loss of H from SnH3Z as a radical, in the gas", "what_changes": "the ligand Z, which stays", "about": "These values are gathered from the members' own records, and the series may have further members that aren't given here. A pair of members is compared in the methods that have both. The methods disagree on it if two put it in opposite orders, each by more than any stated margin, and it's otherwise too close to tell if one is within that margin. Signs are counted likewise. A percentage is null where the mean size is within the margin. Agreement between methods doesn't show that they're right.", "quantities": [{"quantity": "the reaction's enthalpy at 298 K, in kJ/mol", "methods_and_checks": ["Single points, in Gaussian bases, on PBE0-D3(BJ) structures, with shared vibrational and spin–orbit terms. CCSD(T) is in a triple-zeta basis, with MP2's correction to quadruple zeta. A member may never have been made. The check that follows covers only the members that are marked as within it. On 36 measured main-group bond enthalpies (nearly all to H, halogens or alkyls, and none of them to Ga or In), ωB97M-V is off by a mean of 10 kJ/mol (3.1%), and passes the marks that were set beforehand."], "members": [{"member": "SnH3Me (Z = Me)", "note": "It's within the check.", "ωB97M-V": 318.3, "PBE0-D3(BJ)": 307.3, "r²SCAN-D4": 307.6, "ωB97M(2)": 320.8, "CCSD(T)": 321.1}, {"member": "SnH3Et (Z = Et)", "note": "It's within the check.", "ωB97M-V": 317.2, "PBE0-D3(BJ)": 305.7, "r²SCAN-D4": 305.8, "ωB97M(2)": 319.6, "CCSD(T)": 319.7}, {"member": "SnH3(CF3) (Z = CF3, trifluoromethyl)", "note": "It's within the check.", "ωB97M-V": 317.9, "PBE0-D3(BJ)": 306.8, "r²SCAN-D4": 306.4, "ωB97M(2)": 320.7, "CCSD(T)": 321.1}, {"member": "SnH3(SiH3) (Z = SiH3, silyl)", "note": "It's within the check.", "ωB97M-V": 309.3, "PBE0-D3(BJ)": 298.3, "r²SCAN-D4": 298.7, "ωB97M(2)": 311.7, "CCSD(T)": 311.2}, {"member": "SnH3F (Z = F)", "note": "It's within the check.", "ωB97M-V": 313.5, "PBE0-D3(BJ)": 302.2, "r²SCAN-D4": 301.7, "ωB97M(2)": 316.4, "CCSD(T)": 318.2}, {"member": "SnH3Cl (Z = Cl)", "note": "It's within the check.", "ωB97M-V": 310.4, "PBE0-D3(BJ)": 298.8, "r²SCAN-D4": 298.3, "ωB97M(2)": 313.9, "CCSD(T)": 314.4}, {"member": "SnH3Br (Z = Br)", "note": "It's within the check.", "ωB97M-V": 308.1, "PBE0-D3(BJ)": 296.2, "r²SCAN-D4": 295.6, "ωB97M(2)": 311.7, "CCSD(T)": 311.9}, {"member": "SnH3I (Z = I)", "note": "It's within the check.", "ωB97M-V": 304.9, "PBE0-D3(BJ)": 292.4, "r²SCAN-D4": 291.6, "ωB97M(2)": 308.3, "CCSD(T)": 307.9}, {"member": "SnH3(NH2) (Z = NH2, amido)", "note": "It's within the check.", "ωB97M-V": 303.8, "PBE0-D3(BJ)": 290.9, "r²SCAN-D4": 288.4, "ωB97M(2)": 307.2, "CCSD(T)": 308.1}, {"member": "SnH3(NMe2) (Z = NMe2, dimethylamido)", "note": "It's within the check.", "ωB97M-V": 297.3, "PBE0-D3(BJ)": 280.3, "r²SCAN-D4": 275.0, "ωB97M(2)": 299.8, "CCSD(T)": 300.6}, {"member": "SnH3(NEtMe) (Z = NEtMe, ethylmethylamido)", "note": "It's within the check.", "ωB97M-V": 298.1, "PBE0-D3(BJ)": 280.8, "r²SCAN-D4": 275.7, "ωB97M(2)": 300.3, "CCSD(T)": 300.8}, {"member": "SnH3(NEt2) (Z = NEt2, diethylamido)", "note": "It's within the check.", "ωB97M-V": 299.1, "PBE0-D3(BJ)": 281.8, "r²SCAN-D4": 277.1, "ωB97M(2)": 300.8, "CCSD(T)": 301.0}, {"member": "SnH3(OH) (Z = OH, hydroxo)", "note": "It's within the check.", "ωB97M-V": 309.6, "PBE0-D3(BJ)": 297.8, "r²SCAN-D4": 296.4, "ωB97M(2)": 312.5, "CCSD(T)": 314.1}, {"member": "SnH3(OMe) (Z = OMe, methoxo)", "note": "It's within the check.", "ωB97M-V": 309.2, "PBE0-D3(BJ)": 296.7, "r²SCAN-D4": 294.9, "ωB97M(2)": 311.9, "CCSD(T)": 313.5}, {"member": "SnH3(OEt) (Z = OEt, ethoxo)", "note": "It's within the check.", "ωB97M-V": 309.0, "PBE0-D3(BJ)": 296.2, "r²SCAN-D4": 294.6, "ωB97M(2)": 312.1, "CCSD(T)": 313.4}, {"member": "SnH3(OiPr) (Z = OiPr, isopropoxo)", "note": "It's within the check.", "ωB97M-V": 308.3, "PBE0-D3(BJ)": 295.5, "r²SCAN-D4": 293.6, "ωB97M(2)": 310.5, "CCSD(T)": 312.1}, {"member": "SnH3(OtBu) (Z = OtBu, tert-butoxo)", "note": "It's within the check.", "ωB97M-V": 309.1, "PBE0-D3(BJ)": 295.9, "r²SCAN-D4": 294.0, "ωB97M(2)": 311.2, "CCSD(T)": 312.7}], "agreement": {"margin": 4.0, "all methods": {"on_each_member's_sign": {"agree": 17, "disagree": 0}, "on_each_pair's_order": {"agree": 85, "disagree": 0, "too_close_to_tell": 51}}, "PBE0-D3(BJ) against ωB97M-V": {"on_each_member's_sign": {"agree": 17, "disagree": 0}, "on_each_pair's_order": {"agree": 93, "disagree": 0, "too_close_to_tell": 43}, "mean_difference": -12.9, "mean_absolute_difference_as_percent_of_the_mean_size": 4.2, "mean_absolute_difference_in_changes_between_members_as_percent_of_their_mean_size": 30.7}, "r²SCAN-D4 against ωB97M-V": {"on_each_member's_sign": {"agree": 17, "disagree": 0}, "on_each_pair's_order": {"agree": 92, "disagree": 0, "too_close_to_tell": 44}, "mean_difference": -14.6, "mean_absolute_difference_as_percent_of_the_mean_size": 4.7, "mean_absolute_difference_in_changes_between_members_as_percent_of_their_mean_size": 57.8}, "ωB97M(2) against ωB97M-V": {"on_each_member's_sign": {"agree": 17, "disagree": 0}, "on_each_pair's_order": {"agree": 90, "disagree": 0, "too_close_to_tell": 46}, "mean_difference": 2.72, "mean_absolute_difference_as_percent_of_the_mean_size": 0.9, "mean_absolute_difference_in_changes_between_members_as_percent_of_their_mean_size": 8.9}, "CCSD(T) against ωB97M-V": {"on_each_member's_sign": {"agree": 17, "disagree": 0}, "on_each_pair's_order": {"agree": 90, "disagree": 0, "too_close_to_tell": 46}, "mean_difference": 3.45, "mean_absolute_difference_as_percent_of_the_mean_size": 1.1, "mean_absolute_difference_in_changes_between_members_as_percent_of_their_mean_size": 14.4}}}, {"quantity": "the length of the bond that breaks, in Å", "methods_and_checks": ["Relaxed in PBE0-D3(BJ), in the DFT code. On 33 measured gas-phase bond lengths, PBE0-D3(BJ) is off by a mean of 0.009 Å (0.5%), and passes the marks that were set beforehand."], "members": [{"member": "SnH3Me (Z = Me)", "PBE0-D3(BJ)": 1.711}, {"member": "SnH3Et (Z = Et)", "PBE0-D3(BJ)": 1.713}, {"member": "SnH3(CF3) (Z = CF3, trifluoromethyl)", "PBE0-D3(BJ)": 1.701}, {"member": "SnH3(SiH3) (Z = SiH3, silyl)", "PBE0-D3(BJ)": 1.709}, {"member": "SnH3F (Z = F)", "PBE0-D3(BJ)": 1.703}, {"member": "SnH3Cl (Z = Cl)", "PBE0-D3(BJ)": 1.702}, {"member": "SnH3Br (Z = Br)", "PBE0-D3(BJ)": 1.702}, {"member": "SnH3I (Z = I)", "PBE0-D3(BJ)": 1.703}, {"member": "SnH3(NH2) (Z = NH2, amido)", "PBE0-D3(BJ)": 1.718}, {"member": "SnH3(NMe2) (Z = NMe2, dimethylamido)", "PBE0-D3(BJ)": 1.721}, {"member": "SnH3(NEtMe) (Z = NEtMe, ethylmethylamido)", "PBE0-D3(BJ)": 1.721}, {"member": "SnH3(NEt2) (Z = NEt2, diethylamido)", "PBE0-D3(BJ)": 1.719}, {"member": "SnH3(OH) (Z = OH, hydroxo)", "PBE0-D3(BJ)": 1.711}, {"member": "SnH3(OMe) (Z = OMe, methoxo)", "PBE0-D3(BJ)": 1.711}, {"member": "SnH3(OEt) (Z = OEt, ethoxo)", "PBE0-D3(BJ)": 1.711}, {"member": "SnH3(OiPr) (Z = OiPr, isopropoxo)", "PBE0-D3(BJ)": 1.712}, {"member": "SnH3(OtBu) (Z = OtBu, tert-butoxo)", "PBE0-D3(BJ)": 1.712}]}]}